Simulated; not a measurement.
{"material": "amorphous SiO₂/largely crystalline HfO₂ with an oxide layer of 50% Ba and 50% P", "family": "dipole layers between amorphous silica and largely crystalline hafnia", "design": {"dopant": "P", "codopant": "Ba", "share": 50}, "added_cations_1e14_per_cm2": {"Ba": 3.63, "P": 3.63}, "method": "Learned potentials made this structure. NEP89 quenched the two films, and PET-MAD relaxed them, and then, with every mass set to 25 u, melted the middle of the stack at 5000 K, held it at 3200 K for 4.5 ps, cooled it to 1400 K in 9 ps and then to 100 K, and relaxed it. r²SCAN at 500 eV (PAW, Γ point, dipole correction) then relaxed it for up to 12 steps, towards 0.12 eV/Å. Atoms tagged 0 stayed where the potentials put them, and those tagged 2 moved as one body. The undoped stacks' and crystalline oxides' values were calculated beforehand in the DFT code, with the same PAW files. A threshold shift is the vacuum step of a blank, which is the same stack with a layer of HfO₂, less this stack's. In trials with P alone, no chain of bonds joined the silica to the hafnia in 3 of 16 cells. The shift of such a cell is that of two separate faces with the oxide between them, and not of a bonded gate stack.", "check_against_measurements": "This method missed its check: for six elements, differences between mean shifts were 0.32 V off, where 0.25 was allowed and predicting no change gives 0.44. That supports a large change's direction, and not its size. The other quantities are unchecked. No measured shift was compared for Ba. No measured shift was compared for P.", "limits": "There is no silicon channel, gate metal or fixed charge, and the layer was put at the interface by hand. The potentials have no explicit long-range electrostatics. PET-MAD's energies favour large dipoles more than r²SCAN's do, so it probably exaggerates differences between layers. The slab's free faces can set its gap. The melt's height is fixed by an assumed volume for each oxide, which the added thickness mostly repeats.", "note": "This is one small glass. Its step scatters from glass to glass by 0.6 to 1.2 V, depending on the layer, so only the mean of many is a prediction. A state's shares are as the DFT code divides it among the atoms, and another division would give other shares.", "zero_of_the_shifts": "The blank only adds HfO₂ to HfO₂, which should shift nothing, yet its vacuum step lies 0.26 ± 0.05 V from that of the stack with no layer, for an unknown cause. So the zero of these shifts is unsure by about that much, and those from the blank were mostly more negative than the measured ones.", "threshold_shift_of_all_cells_V": {"mean": -0.84, "standard_error": 0.082, "cells": 128, "mean_from_the_stack_with_no_layer": -0.575}, "r2SCAN": {"vacuum_step_hafnia_less_silica_eV": -1.476, "slab_gap_eV": 3.392, "highest_filled_state_shares": {"O": 0.94, "Si": 0.04, "Hf": 0.0, "Ba": 0.01, "P": 0.0}, "lowest_empty_state_shares": {"O": 0.38, "Si": 0.0, "Hf": 0.61, "Ba": 0.0, "P": 0.01}, "threshold_shift_V": -0.227, "largest_force_left_eV_per_angstrom": 0.079, "dopants": {"Ba": {"effective_coordination_number": 6.03, "oxygen_bond_angstrom": 2.727, "share_of_its_oxygens_on_Si": 0.43, "share_of_its_oxygens_on_Hf": 0.7}, "P": {"effective_coordination_number": 3.89, "oxygen_bond_angstrom": 1.538, "share_of_its_oxygens_on_Si": 0.06, "share_of_its_oxygens_on_Hf": 0.81}}, "Si_O_Si_bridges": 42, "oxygens_on_one_Si": 12, "O_O_bonds": 0}, "structure_from_the_learned_potentials": {"cell_angstrom": [10.5, 10.5, 30.0], "elements": "O O O O O Si Si Si Si O Si Si O O O O O O O O Si Si O O Si Si O O O O Si O O Si Si O O Si O O Si Si Si Si O Si O O O O O O Si Si O O O Si O O O O O Si O O O O O Si O O Hf O Hf Hf Hf Hf O O O O O O O O O O O Hf O O O O O O O O O O O O O O Hf Hf Hf O O O O O Hf Hf Hf O O O O O Hf Hf Hf Hf Hf Hf O Hf O Hf Hf O O O O O Hf Hf O O Hf O O O Ba O P P O O O Ba O P O O O O O Ba O P Ba O O O", "tags": "0110100111100100111001010110001111000011111110111000011100000000001110012211112111212112212221211212122112122121212112121221222211221111212221121111111111111111111111", "positions_angstrom": [[1.5, 6.109, 8.577], [5.618, 5.342, 18.217], [9.51, 9.506, 11.861], [9.453, 1.032, 5.25], [1.794, 8.912, 14.175], [4.208, 8.184, 6.255], [9.647, 2.476, 6.045], [6.963, 6.544, 11.565], [9.784, 7.944, 11.481], [4.22, 9.563, 10.769], [8.03, 4.586, 9.46], [3.072, 6.487, 8.443], [7.533, 4.379, 7.946], [6.538, 5.652, 12.811], [8.498, 3.562, 5.631], [2.8, 2.696, 7.569], [2.124, 1.303, 9.802], [9.203, 6.799, 15.312], [3.249, 7.692, 12.298], [9.347, 2.106, 7.608], [7.524, 4.675, 6.36], [9.649, 5.326, 14.947], [7.769, 8.031, 7.688], [9.032, 4.632, 13.601], [6.704, 9.218, 7.718], [10.454, 6.508, 8.844], [0.565, 7.501, 12.38], [3.265, 4.152, 5.485], [8.193, 6.123, 5.975], [9.105, 8.671, 5.448], [1.913, 0.854, 11.373], [6.458, 2.912, 12.676], [9.207, 0.491, 9.729], [7.09, 2.163, 11.406], [9.963, 10.041, 5.761], [0.976, 9.902, 5.242], [5.645, 8.907, 6.533], [2.952, 1.328, 8.433], [6.097, 1.09, 10.681], [3.564, 5.712, 16.499], [4.242, 7.937, 11.03], [1.876, 8.51, 12.653], [9.484, 0.527, 11.304], [4.944, 4.93, 16.753], [9.578, 5.188, 9.306], [2.338, 2.895, 6.012], [8.295, 1.286, 12.062], [3.693, 6.893, 9.899], [7.128, 5.716, 10.18], [3.351, 7.867, 7.608], [0.69, 3.065, 5.88], [9.98, 10.101, 7.383], [4.397, 5.188, 6.123], [5.229, 10.477, 9.882], [6.049, 9.263, 9.182], [5.952, 5.019, 15.5], [5.934, 4.643, 5.92], [2.359, 10.478, 5.857], [3.961, 5.355, 7.691], [3.424, 9.337, 5.435], [2.252, 0.192, 7.489], [2.692, 1.472, 5.262], [4.458, 0.77, 8.697], [8.807, 7.499, 6.582], [10.143, 7.243, 7.445], [4.354, 6.725, 5.508], [10.212, 7.657, 9.956], [0.326, 1.346, 11.646], [7.792, 3.201, 10.309], [9.003, 0.622, 8.165], [7.481, 0.161, 7.735], [1.754, 9.736, 11.58], [3.962, 5.02, 24.329], [5.112, 3.269, 24.754], [8.266, 9.333, 19.492], [7.046, 4.244, 14.017], [1.016, 8.722, 18.678], [0.775, 1.342, 17.623], [10.362, 3.279, 24.758], [9.697, 8.007, 19.348], [1.338, 6.144, 20.979], [10.358, 5.074, 18.041], [2.67, 3.277, 24.705], [9.38, 3.385, 21.325], [5.432, 5.021, 22.94], [7.776, 3.508, 18.115], [2.955, 8.567, 19.206], [5.431, 8.522, 22.938], [10.358, 10.278, 24.753], [5.483, 1.363, 16.704], [7.917, 10.276, 24.704], [7.959, 8.526, 22.746], [5.433, 1.524, 22.935], [2.244, 4.834, 18.97], [2.667, 10.274, 24.701], [8.436, 0.257, 20.785], [6.654, 10.416, 15.596], [2.711, 1.529, 22.746], [4.31, 0.006, 20.963], [2.709, 8.528, 22.741], [10.165, 0.052, 18.966], [5.109, 10.273, 24.751], [5.107, 6.771, 24.753], [6.917, 3.791, 20.958], [1.608, 5.291, 17.043], [1.297, 10.279, 23.228], [3.02, 1.473, 20.603], [7.96, 5.025, 22.749], [10.358, 6.775, 24.754], [5.969, 1.566, 18.588], [7.915, 6.779, 24.704], [7.098, 2.523, 15.856], [6.551, 3.273, 23.228], [10.121, 1.283, 20.65], [1.301, 3.279, 23.23], [0.02, 2.593, 19.168], [6.464, 8.54, 19.91], [7.962, 1.528, 22.747], [2.375, 1.145, 18.816], [7.919, 3.276, 24.705], [3.154, 5.186, 20.725], [3.96, 8.522, 24.327], [9.21, 8.526, 24.332], [5.782, 3.439, 19.064], [6.547, 6.772, 23.229], [9.213, 5.025, 24.333], [2.666, 6.778, 24.697], [3.965, 1.522, 24.329], [1.305, 7.259, 17.328], [0.359, 4.563, 19.855], [6.548, 10.274, 23.228], [0.182, 8.528, 22.942], [1.597, 3.241, 21.136], [4.224, 3.31, 20.355], [4.412, 6.66, 20.954], [4.817, 3.325, 17.173], [9.214, 1.528, 24.333], [4.513, 8.611, 20.407], [0.183, 1.531, 22.942], [2.711, 5.023, 22.744], [1.296, 6.777, 23.225], [1.064, 9.874, 17.048], [1.272, 0.197, 21.116], [0.181, 5.027, 22.94], [9.93, 9.296, 15.049], [0.704, 4.999, 15.17], [8.291, 4.428, 21.217], [2.498, 2.29, 15.622], [3.608, 1.23, 15.99], [5.282, 9.849, 17.458], [9.372, 1.982, 16.77], [8.045, 6.395, 17.697], [5.78, 7.616, 11.385], [8.279, 3.014, 16.756], [6.189, 7.902, 16.145], [2.798, 1.744, 12.294], [3.028, 3.287, 14.645], [8.676, 4.33, 15.983], [7.822, 9.283, 17.47], [3.364, 8.466, 16.1], [8.411, 7.216, 11.877], [6.486, 9.282, 16.641], [1.401, 3.732, 12.8], [2.008, 3.05, 16.926], [8.766, 5.529, 20.33], [1.222, 1.479, 15.332]]}, "structure_after_r2SCAN": {"cell_angstrom": [10.5, 10.5, 30.0], "elements": "O O O O O Si Si Si Si O Si Si O O O O O O O O Si Si O O Si Si O O O O Si O O Si Si O O Si O O Si Si Si Si O Si O O O O O O Si Si O O O Si O O O O O Si O O O O O Si O O Hf O Hf Hf Hf Hf O O O O O O O O O O O Hf O O O O O O O O O O O O O O Hf Hf Hf O O O O O Hf Hf Hf O O O O O Hf Hf Hf Hf Hf Hf O Hf O Hf Hf O O O O O Hf Hf O O Hf O O O Ba O P P O O O Ba O P O O O O O Ba O P Ba O O O", "tags": "0110100111100100111001010110001111000011111110111000011100000000001110012211112111212112212221211212122112122121212112121221222211221111212221121111111111111111111111", "positions_angstrom": [[1.5, 6.109, 8.577], [5.754, 5.329, 18.288], [9.53, 9.527, 11.862], [9.453, 1.032, 5.25], [1.817, 8.954, 14.179], [4.208, 8.184, 6.255], [9.647, 2.476, 6.045], [6.979, 6.555, 11.578], [9.802, 7.966, 11.487], [4.233, 9.565, 10.771], [8.03, 4.598, 9.463], [3.072, 6.487, 8.443], [7.533, 4.379, 7.946], [6.616, 5.679, 12.857], [8.498, 3.562, 5.631], [2.8, 2.696, 7.569], [2.124, 1.304, 9.801], [9.329, 6.849, 15.37], [3.251, 7.713, 12.306], [9.347, 2.106, 7.608], [7.524, 4.675, 6.36], [9.768, 5.376, 15.005], [7.769, 8.031, 7.688], [9.14, 4.68, 13.657], [6.704, 9.218, 7.718], [10.456, 6.521, 8.849], [0.572, 7.525, 12.4], [3.265, 4.152, 5.485], [8.193, 6.123, 5.975], [9.105, 8.671, 5.448], [1.923, 0.861, 11.372], [6.53, 2.956, 12.708], [9.22, 0.497, 9.727], [7.102, 2.188, 11.418], [9.963, 10.041, 5.761], [0.976, 9.902, 5.242], [5.645, 8.907, 6.533], [2.952, 1.328, 8.433], [6.09, 1.12, 10.695], [3.712, 5.726, 16.563], [4.244, 7.94, 11.035], [1.881, 8.536, 12.662], [9.502, 0.544, 11.301], [5.085, 4.934, 16.817], [9.572, 5.207, 9.306], [2.338, 2.895, 6.012], [8.308, 1.298, 12.048], [3.687, 6.89, 9.905], [7.123, 5.715, 10.195], [3.351, 7.867, 7.608], [0.69, 3.065, 5.88], [9.98, 10.101, 7.383], [4.397, 5.188, 6.123], [5.237, 10.492, 9.89], [6.06, 9.275, 9.188], [6.1, 5.031, 15.568], [5.934, 4.643, 5.92], [2.359, 10.478, 5.857], [3.961, 5.355, 7.691], [3.424, 9.337, 5.435], [2.252, 0.192, 7.489], [2.692, 1.472, 5.262], [4.458, 0.77, 8.697], [8.807, 7.499, 6.582], [10.143, 7.243, 7.445], [4.354, 6.725, 5.508], [10.239, 7.672, 9.963], [0.341, 1.364, 11.65], [7.807, 3.213, 10.31], [9.003, 0.622, 8.165], [7.481, 0.161, 7.735], [1.759, 9.744, 11.572], [4.157, 5.018, 24.398], [5.307, 3.267, 24.822], [8.436, 9.431, 19.451], [7.157, 4.281, 14.05], [1.183, 8.78, 18.688], [0.955, 1.4, 17.664], [10.557, 3.277, 24.826], [9.836, 8.074, 19.318], [1.535, 6.15, 21.063], [10.512, 5.103, 18.113], [2.865, 3.275, 24.773], [9.555, 3.394, 21.403], [5.628, 5.018, 23.009], [7.928, 3.53, 18.162], [3.135, 8.61, 19.189], [5.627, 8.52, 23.006], [10.554, 10.276, 24.821], [5.632, 1.38, 16.709], [8.112, 10.274, 24.772], [8.154, 8.524, 22.815], [5.628, 1.522, 23.004], [2.402, 4.861, 19.033], [2.863, 10.272, 24.769], [8.618, 0.286, 20.82], [6.781, 10.446, 15.538], [2.907, 1.527, 22.814], [4.483, -0.004, 21.001], [2.905, 8.526, 22.809], [10.348, 0.113, 18.996], [5.304, 10.271, 24.819], [5.302, 6.769, 24.821], [7.102, 3.805, 21.01], [1.751, 5.334, 17.102], [1.493, 10.277, 23.296], [3.198, 1.476, 20.667], [8.156, 5.023, 22.817], [10.553, 6.773, 24.822], [6.146, 1.556, 18.595], [8.111, 6.777, 24.772], [7.267, 2.536, 15.897], [6.746, 3.271, 23.297], [10.307, 1.306, 20.71], [1.496, 3.277, 23.298], [0.19, 2.625, 19.224], [6.647, 8.588, 19.857], [8.157, 1.526, 22.816], [2.538, 1.185, 18.874], [8.114, 3.274, 24.774], [3.343, 5.196, 20.784], [4.155, 8.52, 24.395], [9.406, 8.524, 24.4], [5.956, 3.42, 19.11], [6.742, 6.77, 23.297], [9.409, 5.023, 24.401], [2.861, 6.776, 24.765], [4.16, 1.52, 24.397], [1.472, 7.301, 17.36], [0.537, 4.58, 19.915], [6.744, 10.272, 23.296], [0.377, 8.526, 23.01], [1.776, 3.233, 21.201], [4.408, 3.306, 20.422], [4.582, 6.69, 20.981], [4.971, 3.322, 17.22], [9.409, 1.526, 24.401], [4.698, 8.626, 20.379], [0.379, 1.529, 23.01], [2.906, 5.02, 22.812], [1.491, 6.774, 23.294], [1.222, 9.928, 17.061], [1.451, 0.206, 21.176], [0.377, 5.025, 23.008], [9.987, 9.388, 15.108], [0.823, 5.044, 15.234], [8.471, 4.438, 21.284], [2.653, 2.338, 15.633], [3.746, 1.263, 16.0], [5.428, 9.865, 17.41], [9.542, 2.037, 16.811], [8.165, 6.436, 17.76], [5.772, 7.601, 11.403], [8.434, 3.053, 16.799], [6.361, 7.93, 16.111], [2.831, 1.724, 12.294], [3.189, 3.327, 14.653], [8.813, 4.38, 16.047], [7.976, 9.353, 17.415], [3.484, 8.506, 16.052], [8.423, 7.242, 11.856], [6.637, 9.316, 16.587], [1.464, 3.708, 12.886], [2.177, 3.097, 16.948], [8.945, 5.547, 20.41], [1.366, 1.554, 15.335]]}, "run_times": ["melt and quench of 2 cells with the learned potential PET-MAD, 64 runs (166 atoms): 2,567 to 7,205 s each on 4 vCPUs (AMD EPYC, Intel Xeon).", "r²SCAN relaxation, 128 runs (166 atoms): 124 to 1,775 s each on 16 vCPUs (AMD EPYC, Intel Xeon).", "HSE06 single point, 4 runs (166 atoms): 391 to 830 s each on 16 vCPUs (AMD EPYC)."]}